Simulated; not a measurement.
{"formula": "Mn2TeS6", "space_group": "C2/m", "property": "altermagnetism and spin splitting", "method": {"name": "r²SCAN+rVV10", "program": "dft", "known_error": "Its classing of a given order agreed with a second analysis for all 137 antiferromagnets in our tests, so it is as sure as the calculated order and structure."}, "notes": ["The values leave out spin–orbit coupling.", "The remaining notes are on the crystal's structure and ground state.", "r²SCAN+rVV10 can choose the wrong magnetic order, or give one to a crystal that really has none."], "caution": "The crystal's structure or ground state is in some doubt; see the notes after the results.", "structure": {"cell": {"a": 15.129, "b": 3.488, "c": 7.239, "beta": 103.17}, "sites": [["Mn", "4i", 0.3295, 0, 0.6572], ["Te", "2a", 0, 0, 0], ["S", "4i", 0.1771, 0, 0.1234], ["S", "4i", 0.1724, 0, 0.5632], ["S", "4i", 0.4899, 0, 0.727]], "relaxed_in": "r²SCAN+rVV10", "starting_structure": "a calculated one from the Alexandria database"}, "values": {"is_altermagnet": false, "largest_spin_moment_within_a_sphere_μB": 2.94}, "ground_state": {"method": "r²SCAN+rVV10", "program": "dft", "energy_above_hull_meV_per_atom": 64, "magnetic_order": "antiferromagnetic"}, "notes_on_the_results": {"notes": ["In the calculated order, spins are parallel out to 5.99 Å, and opposed in all of the Mn–Mn pairs at 6.10 Å and in none at 6.24 Å. The real crystal's pattern can be another.", "It isn't an altermagnet, since a translation takes one spin's atoms to the other's, which makes the two spins' bands the same at every k-point. None of the orders that were searched is one.", "The remaining notes are on the crystal's structure and ground state.", "Calculated moments can open a gap as narrow as this crystal's in one that is really a metal, as r²SCAN's do in TaSe₂, though a real gap may also be wider."]}}